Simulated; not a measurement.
{"film": "amorphous TiSi₂O₆", "guest": "Sn", "charge": "+2", "method": "Plane-wave PAW DFT in our DFT code, at Γ, in fixed periodic cells with one added atom of the guest. Many starts were proposed by a learned potential, and r²SCAN found every structure here, with a cutoff of 330 eV, coarse grids and a held total spin. Energies are single points at those structures, with a free spin and the program's search for lower electronic states, in r²SCAN, r²SCAN+rVV10 and PBEsol at 570 eV, and in HSE06 and DD-PBE0 at 510 eV. (The cutoffs are smooth, and the program's warnings quote their upper ends, 10% higher.) Another method may prefer another site, spin or path than r²SCAN's. DD-PBE0 is PBE0 with 1/ε∞ of exact exchange, here 0.37. A full shell with a wide gap was tested for a magnetic state only in r²SCAN. There is no spin–orbit coupling, and no thermal or zero-point term. A cell's highest filled and lowest empty Kohn–Sham levels are given where they lie at the guest, shifted for its images, which can put them outside the gap.", "cells": "The film is modelled by 5 periodic cells, with no surface, which were chosen from 8 for a low energy and a wide gap. They were quenched from the melt, with springs to keep hot anions from pairing: 3 by the learned potential NEP89, under 1 GPa, at a median of about 10 K/ps and 2 by the learned potential PET-MAD-S 1.6 at a median of about 300 K/ps. The learned potential PET-MAD-S 1.6 then annealed each briefly and kept whichever of 210 or more local disturbances lowered it, and r²SCAN+rVV10 relaxed it to zero stress. This record uses 2 of them.", "check_against_measurements": "This film and charge haven't been checked. In the method's main check, which it missed, singly charged ions' barriers in SiO₂ and As₂Se₃ were about a quarter too low. Six looser comparisons were from 56% too low to 31% too high, and four disputed or doubtful measurements were missed by factors of 2 to 9.", "known_errors": "Cells' barriers scatter by a median 21% of their mean. A missed chain leaves a barrier too high, and a missed site too low. Searched twice as hard from another seed, 11 barriers under 2.8 eV moved by a mean of 7% (37% at worst). Higher ones are usually too high: 11 moved by a mean of 12% (39% at worst), mostly downwards. The RPA, at r²SCAN's structures, differed from 113 full shells' barriers by a mean of 4%, and VASP's r²SCAN from 14 barriers by 1%. In cells four times as large, 9 barriers at charge +1 moved by a mean of 1.4%, and 3 other saddles weren't found again. Real films have rarer and deeper traps, and other defects, than a few small cells do.", "film_alone": {"atoms_in_a_cell": {"O": 72, "Si": 24, "Ti": 12}, "density_g_per_cm3": 2.47, "r²SCAN_permittivity_at_Γ_as_a_median_of_three_cells": {"static": 5.7, "optical": 2.7}, "gap_at_Γ_eV": {"r²SCAN": 3.78, "r²SCAN+rVV10": 3.78, "PBEsol": 3.38, "HSE06": 5.08, "DD-PBE0": 7.1}}, "definitions": "A cell's barrier is the highest top on the lowest chain of hops found that takes the guest from its lowest site to a site at least 10 Å away, and counts from the lowest site. The search, in r²SCAN, pulled the guest from the low sites in many directions, ran elastic bands between some of them, converged the saddles that mattered, and relaxed to both sides of each. The other methods were run only at the first site and r²SCAN's one or two highest tops, so they can miss their own highest. It's that atom's own barrier, with no field and no other defect. The charge is the whole cell's, and the barrier has no correction for its images. The film's strain energy is that of its atoms as they stand, with the guest taken away, over the untouched film. Its lasting change compares the last site with the first, each emptied and relaxed. Two of the film's atoms count as bonded up to 0.33 Å over their covalent radii's sum, unless both are Si, Ge, B or P and they share two or more N, O or C neighbours. A bond is listed as broken or made only if their distance also changes by over 0.5 Å, and a metal's contacts with metals, Si or Ge aren't listed.", "this_charge's_mean_energy_over_the_stablest_at_mid-gap_eV": {"r²SCAN": 0.0, "HSE06": 0.0}, "mean_barrier_eV": {"r²SCAN": 1.63, "r²SCAN+rVV10": 1.61, "PBEsol": 1.45, "HSE06": 1.71, "DD-PBE0": 1.8}, "methods_spread_percent_of_r²SCAN's": 21, "methods_agree_on_the_cells'_order": true, "rates": {"about": "log₁₀ of the rate a second of such a move, from each method's mean barrier, with an assumed prefactor of 10¹³ a second, no field, and the film and the charge unchanged. An error of 0.2 eV is 1.5 powers of ten at 400 °C.", "100 °C": {"r²SCAN": -9.0, "r²SCAN+rVV10": -8.7, "PBEsol": -6.6, "HSE06": -10.1, "DD-PBE0": -11.3, "r²SCAN's_slowest_and_fastest_cells": [-9.0, -9.0]}, "400 °C": {"r²SCAN": 0.8, "r²SCAN+rVV10": 0.9, "PBEsol": 2.1, "HSE06": 0.2, "DD-PBE0": -0.5, "r²SCAN's_slowest_and_fastest_cells": [0.8, 0.8]}}, "by_cell": {"cell 1": {"search": "473 pulls and 22 bands met 88 sites and 34 converged saddles, in 14,157 force calls, of which the last 3,832 gained little or nothing.", "barrier_eV": {"r²SCAN": 1.63, "r²SCAN+rVV10": 1.58, "PBEsol": 1.53, "HSE06": 1.78, "DD-PBE0": 1.89}, "r²SCAN": {"lowest_site": {"film's_bonds_changed": {"broken": {"Si–O": 1, "Ti–O": 1}, "made": {"Ti–O": 1}}, "neighbours_Å": "O 2.09, O 2.44, O 2.50", "guest's_Bader_charge_e": 1.53, "cell's_moment_μB": 0, "highest_filled_level": {"over_the_film's_valence_edge_eV": -1.2, "share_on_the_guest": 0.37}, "film's_strain_energy_eV": 1.98, "atoms_within_3.6_Å_of_the_guest_xyz": "O -0.83 1.61 -1.03; O -1.17 1.50 1.53; O 1.33 1.31 1.67; O 1.50 1.15 -1.87; O -2.49 -1.37 0.71; Si 0.01 1.35 2.64; O -1.75 -1.60 -1.83; Si 0.32 2.27 -1.97; O -0.57 -3.08 0.04; Si -1.99 -2.41 -0.44; O -0.09 -0.09 3.35; O 2.70 -1.12 -1.78; Ti -2.26 2.60 0.36"}, "highest_top": {"distance_from_the_lowest_site_Å": 5.9, "film's_bonds_changed_since_then": {"made": {"Ti–O": 2}}, "neighbours_Å": "O 2.26, O 2.42, O 2.49, O 2.65", "guest's_Bader_charge_e": 1.54, "cell's_moment_μB": 0, "film's_strain_energy_eV": 1.76, "atoms_within_3.6_Å_of_the_guest_xyz": "O -0.93 -1.93 -0.70; O 0.49 -0.63 2.28; O -0.76 -0.08 -2.37; O 0.17 2.13 -1.56; O 2.31 -1.55 -0.82; O 2.86 0.54 0.66; Si -0.76 -1.74 -2.35; Si -0.53 1.47 -2.89; Si -0.15 -2.12 2.58; O -1.69 -2.19 2.02; Ti 2.32 -0.08 2.56; Si 3.52 -0.52 -0.48; O 0.62 -3.17 1.57"}, "hops": [{"top_eV": 1.58, "neighbours_at_the_top_Å": "O 2.28, O 2.39, O 2.62", "next_site_eV": 1.1, "neighbours_there_Å": "O 2.21, O 2.46, O 2.48", "guest_moves_Å": 5.0, "film's_largest_move_Å": 0.6}, {"top_eV": 1.63, "neighbours_at_the_top_Å": "O 2.26, O 2.42, O 2.49, O 2.65", "next_site_eV": 0.2, "neighbours_there_Å": "O 2.05, O 2.33, O 2.54, O 2.64", "guest_moves_Å": 4.6, "film's_largest_move_Å": 0.7, "lesser_sites_passed": 2}, {"top_eV": 1.09, "top_is": "the highest point of a pull or a band, as no saddle converged", "neighbours_at_the_top_Å": "O 2.13, O 2.31, O 2.56", "next_site_eV": 0.31, "neighbours_there_Å": "O 2.25, O 2.31, O 2.33, O 2.41", "guest_moves_Å": 0.4, "film's_largest_move_Å": 0.7}, {"top_eV": 0.52, "neighbours_at_the_top_Å": "O 2.27, O 2.27, O 2.42, O 2.43", "next_site_eV": 0.19, "neighbours_there_Å": "O 2.03, O 2.43, O 2.52, O 2.63", "guest_moves_Å": 0.2, "film's_largest_move_Å": 1.4, "lesser_sites_passed": 2}, {"top_eV": 1.0, "top_is": "the highest point of a pull or a band, as no saddle converged", "neighbours_at_the_top_Å": "O 2.19, O 2.35, O 2.45, O 2.59", "next_site_eV": 0.44, "neighbours_there_Å": "O 2.22, O 2.31, O 2.50, O 2.60", "guest_moves_Å": 0.2, "film's_largest_move_Å": 0.5}, {"top_eV": 1.39, "neighbours_at_the_top_Å": "O 2.14, O 2.25, O 2.61", "next_site_eV": 0.98, "neighbours_there_Å": "O 2.12, O 2.22, O 2.57", "guest_moves_Å": 2.4, "film's_largest_move_Å": 0.8}], "film's_bonds_changed_at_the_end": {"broken": {"Ti–O": 1}, "made": {"Si–O": 1, "Ti–O": 2}}, "lasting_change_in_the_film_eV": 0.02}}, "cell 2": {"search": "351 pulls and 10 bands met 56 sites and 15 converged saddles, in 9,541 force calls, of which the last 3,831 gained little or nothing.", "barrier_eV": {"r²SCAN": 1.63, "r²SCAN+rVV10": 1.63, "PBEsol": 1.38, "HSE06": 1.64, "DD-PBE0": 1.71}, "r²SCAN": {"lowest_site": {"film's_bonds_changed": "none", "neighbours_Å": "O 2.15, O 2.19, O 2.46", "guest's_Bader_charge_e": 1.53, "cell's_moment_μB": 0, "film's_strain_energy_eV": 1.74, "atoms_within_3.6_Å_of_the_guest_xyz": "O 0.09 0.69 2.03; O 0.33 2.11 -0.51; O 2.30 -0.30 -0.83; O -1.35 -1.50 2.32; Si -0.74 -0.25 3.12; Si 1.91 2.63 -0.74; O -1.81 2.62 1.23; Si 2.63 0.39 -2.37; O 2.85 2.09 0.44; Ti -1.20 3.35 -0.35"}, "highest_top": {"distance_from_the_lowest_site_Å": 5.0, "film's_bonds_changed_since_then": {"made": {"Ti–O": 1}}, "neighbours_Å": "O 2.10, O 2.40, O 2.51", "guest's_Bader_charge_e": 1.58, "cell's_moment_μB": 0, "lowest_empty_level": {"over_the_film's_valence_edge_eV": 1.98, "share_on_the_guest": 0.64}, "film's_strain_energy_eV": 1.62, "atoms_within_3.6_Å_of_the_guest_xyz": "O -1.36 -0.55 1.49; O -0.65 -1.62 -1.65; O 1.75 1.72 -0.54; O 1.28 -0.21 -2.35; Si 2.47 0.67 -1.60; Si 0.40 -1.43 -2.95; O 3.26 -0.48 -0.82; O -0.48 1.52 3.09; Si -2.29 -1.78 -1.95; O -2.96 -1.88 -0.50; Ti -1.41 -0.02 3.27; Ti -3.12 -1.27 1.18"}, "hops": [{"top_eV": 0.81, "neighbours_at_the_top_Å": "O 2.07, O 2.32", "next_site_eV": 0.47, "neighbours_there_Å": "O 2.09, O 2.23, O 2.41", "guest_moves_Å": 2.6, "film's_largest_move_Å": 1.1, "lesser_sites_passed": 1}, {"top_eV": 0.91, "neighbours_at_the_top_Å": "O 2.20, O 2.55, O 2.60", "next_site_eV": 0.72, "neighbours_there_Å": "O 2.17, O 2.31, O 2.42", "guest_moves_Å": 2.1, "film's_largest_move_Å": 0.9, "lesser_sites_passed": 2}, {"top_eV": 1.05, "neighbours_at_the_top_Å": "O 2.19, O 2.24, O 2.38", "next_site_eV": 0.2, "neighbours_there_Å": "O 2.17, O 2.33, O 2.47", "guest_moves_Å": 4.3, "film's_largest_move_Å": 0.6}, {"top_eV": 0.88, "neighbours_at_the_top_Å": "O 2.32, O 2.36, O 2.57", "next_site_eV": 0.71, "neighbours_there_Å": "O 2.23, O 2.36, O 2.41", "guest_moves_Å": 2.7, "film's_largest_move_Å": 1.1, "lesser_sites_passed": 1}, {"top_eV": 1.63, "neighbours_at_the_top_Å": "O 2.10, O 2.40, O 2.51", "next_site_eV": 0.41, "neighbours_there_Å": "O 2.13, O 2.25, O 2.51", "guest_moves_Å": 4.0, "film's_largest_move_Å": 0.5, "lesser_sites_passed": 2}, {"top_eV": 1.52, "neighbours_at_the_top_Å": "O 2.33, O 2.43, O 2.45, O 2.57", "next_site_eV": 0.25, "neighbours_there_Å": "O 2.12, O 2.42, O 2.50, O 2.54", "guest_moves_Å": 5.5, "film's_largest_move_Å": 0.6}], "film's_bonds_changed_at_the_end": {"made": {"Ti–O": 2}}, "lasting_change_in_the_film_eV": 0.0}}}, "doubts": ["Some of these results are doubtful; see the notes after them."], "notes_on_the_results": {"doubts": ["In cell 2 a clearly lower chain goes 9.5 Å, so the barrier depends much on the distance that is asked."]}, "run_times": ["further relaxations at one charge, in r²SCAN at the searches' cutoff, in our DFT code, 2 runs (109 atoms): 62 to 69 s each on one H100.", "a stretch of the search for hops, in r²SCAN at the searches' cutoff, in our DFT code, 2 runs (109 atoms): 1,136 to 1,672 s each on one H100.", "single points in r²SCAN, with the search for lower states, in our DFT code, 7 runs (108 to 109 atoms): 238 to 570 s each on 8 vCPUs (AMD EPYC 9755).", "single points in r²SCAN, then r²SCAN+rVV10, then PBEsol, with the search for lower states, in our DFT code, 6 runs (109 atoms): 122 to 263 s each on 8 vCPUs (AMD EPYC 9755).", "single points in HSE06, then DD-PBE0, with the search for lower states, in our DFT code, 6 runs (109 atoms): 17 to 37 s each on one H100.", "relaxations of the film with the guest taken out, in r²SCAN at the searches' cutoff, in our DFT code, 2 runs (108 atoms): 235 to 307 s each on 4 vCPUs (AMD EPYC 9755).", "bands that could complete a lower chain, in r²SCAN at the searches' cutoff, in our DFT code (109 atoms): 16 s on one H100."]}